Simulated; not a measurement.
{"formula": "Y2SiO4S", "space_group": "Pbcm", "property": "electronic permittivity and Born charges", "method": {"name": "HSE06 perturbation theory, with the ions held, on the structure from r²SCAN", "program": "dft", "known_error": "In our tests of HSE06 on 19 crystals without moments, the electronic permittivity was typically 2% from the measured one, and at worst 35% too low."}, "notes": ["The indices and the reflectance, at normal incidence, hold well below the gap and above the vibrations, and the polarisability is by Clausius and Mossotti's relation. A single permittivity is a mean over directions, and the single index and the reflectance follow from the mean electronic permittivity. The principal indices are listed lowest first, and the birefringence is their spread.", "Tensors have x along a and y in the plane of a and b, and a Born tensor is that of the atom at its site's listed position, with a row for each direction of the field. An element's sites are numbered in the structure's order.", "The structure's stability wasn't tested in HSE06.", "The remaining notes are on the crystal's structure and ground state.", "The gap in r²SCAN is typically 20 to 30% too narrow, by our tests."], "caution": "Some of these results are doubtful; see the notes after them.", "structure": {"cell": {"a": 6.061, "b": 6.916, "c": 10.669}, "sites": [["Y", "4c", 0.1141, 0.25, 0], ["Y", "4d", 0.348, 0.529, 0.25], ["Si", "4c", 0.6192, 0.25, 0], ["O", "8e", 0.2184, 0.5679, 0.0289], ["O", "8e", 0.4575, 0.2383, 0.6218], ["S", "4d", 0.0353, 0.8278, 0.25]], "relaxed_in": "r²SCAN", "starting_structure": "a guess, made by putting other elements into another crystal's structure, and relaxing or resizing it with learned potentials"}, "values": {"electronic_permittivity": 4.1, "refractive_index": 2.03, "principal_refractive_indices": [2.004, 2.034, 2.039], "birefringence": 0.035, "reflectance_below_the_gap": 0.115, "electronic_polarisability_Å3_per_formula_unit": 13.6, "electronic_permittivity_tensor": [[4.02, 0, 0], [0, 4.14, 0], [0, 0, 4.16]], "born_charges_e": [{"site": "Y1", "mean": 3.87, "tensor": [[3.66, 0, 0], [0, 3.83, 0.16], [0, 0.36, 4.11]]}, {"site": "Y2", "mean": 3.89, "tensor": [[3.91, -0.13, 0], [0.06, 4.19, 0], [0, 0, 3.57]]}, {"site": "Si", "mean": 3.29, "tensor": [[3.65, 0, 0], [0, 2.83, -0.15], [0, -0.34, 3.38]]}, {"site": "O1", "mean": -2.23, "tensor": [[-2.08, -0.24, -0.05], [-0.32, -2.56, 0.21], [-0.07, 0.18, -2.05]]}, {"site": "O2", "mean": -2.19, "tensor": [[-2.49, -0.49, 0.12], [-0.34, -1.78, 0.07], [0.07, 0.07, -2.28]]}, {"site": "S", "mean": -2.21, "tensor": [[-2.08, 0.56, 0], [0.79, -2.16, 0], [0, 0, -2.39]]}]}, "ground_state": {"method": "r²SCAN", "program": "dft", "energy_above_hull_meV_per_atom": 0, "magnetic_order": "none"}, "notes_on_the_results": {"notes": ["Those differ slightly, which adds to the error of any difference between the runs, and can by itself fail a check.", "The field's k-mesh was a little too coarse. So HSE06's response is corrected by two thirds of the change that r²SCAN shows from that mesh to a converged one, since HSE06's electronic permittivity changed by about that share in our tests. Uncorrected, the mean electronic permittivity is 4.06."]}, "run_times": {"this_property": ["HSE06 single point (32 atoms, 8 k-points): 16 s on 16 vCPUs (AMD EPYC).", "HSE06 DFPT permittivity and Born charges with their ground state (32 atoms, 8 k-points): 14 min on 16 vCPUs (AMD EPYC).", "r²SCAN DFPT permittivity and Born charges with their ground state (32 atoms, 8 k-points): 76 s on 16 vCPUs (AMD EPYC).", "r²SCAN DFPT permittivity and Born charges with their ground state (32 atoms, 24 k-points, further k-points of its own for the field's response): 68 s on 16 vCPUs (AMD EPYC).", "Together these used 4.5 vCPU-hours."]}}